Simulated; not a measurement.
{"formula": "Sb2Se3", "space_group": "Pnma", "property": "a dopant's or impurity's charge states, levels and formation energy", "of": {"defect": "Y on Sb's site", "site": ["Sb", "4c", 0.0304, 0.25, 0.171]}, "series": ["Guests on Sb's site in Sb2Se3 (Pnma)", "Y on Sb's site in different crystals"], "results": {"r²SCAN+rVV10": {"method": {"name": "r²SCAN+rVV10 supercell at one k-point, searched from several starting structures in PBEsol, corrected for its size, and set against HSE06's band edges, with the energies of the states that are stable or nearly so from a larger supercell of 120 atoms at four k-points", "program": "VASP 6.6.1 for the supercells and the alignment of the band edges, and our DFT code for the host's permittivities, gap in HSE06 and competing phases, with our own scripts for the search, the relaxations and the size correction", "known_error": "As it's run here, against 16 measured levels of s and p elements on a site (12 in Si or Ge), this method was 0.09 eV off on average, or 7% of the gap (34% at worst), where guessing mid-gap is 31% off. That passed our mark. It gave no value for 2 more. The tests of the method as it's run here weren't blind: the calculation, and our rules for which values count, were refined after results on those cases had been seen, though nothing was fitted to them. Formation energies were checked only for 8 interstitial 3d metals in Si, and were 0.43 eV (16%) from measured ones on average, and mostly too low.", "formation_energies": "They are VASP's, all lowered by 0.01 eV, which is our DFT code's difference from it on single points at a charge of 0, each with its own elements. That is because VASP's PAW files here are lighter."}, "values": {"host_band_gap_in_HSE06_eV": 1.41, "stable_charges": [2, 0, -2], "transition_levels": [{"charges": "+2/0", "above_valence_band_eV": 0.27, "below_conduction_band_eV": 1.14}, {"charges": "0/-2", "above_valence_band_eV": 1.29, "below_conduction_band_eV": 0.12}], "formation_energy_with_fermi_level_at_valence_band_top_eV": {"+2": -0.28, "+1": 0.28, "0": 0.26, "-1": 1.86, "-2": 2.84}, "formation_energy_with_fermi_level_in_mid_gap_eV": 0.26, "growth_for_these_energies": {"favours_the_defect": "most", "chemical_potentials_from_elements_at_0_K_eV": {"Y": -4.77, "Sb": 0.0}, "in_equilibrium_with": ["solid Y₂Se₃ from the Materials Project"]}}, "bader_charges": {"method": "Bader's partition of r²SCAN+rVV10's density in our DFT code, on VASP's structures and spins, in units of e. They are usually much smaller than formal charges.", "by_the_cell's_charge": {"+2": {"guest": 1.95, "atom_that_it_replaces": 1.01, "nearest_neighbours": [{"element": "Se", "count": 7, "mean_charge": -0.69, "in_the_perfect_crystal": -0.67}]}, "0": {"guest": 1.95, "atom_that_it_replaces": 1.01, "nearest_neighbours": [{"element": "Se", "count": 7, "mean_charge": -0.81, "in_the_perfect_crystal": -0.67}]}, "−2": {"guest": 1.92, "atom_that_it_replaces": 1.01, "nearest_neighbours": [{"element": "Se", "count": 7, "mean_charge": -0.82, "in_the_perfect_crystal": -0.67}]}}}, "second_code": {"method": "Our DFT code repeated the stable states in r²SCAN+rVV10 as single points on VASP's structures and spins, with its own PAW files and its own energies of the elements. It then searched each for a lower electronic state, with the spin free and the atoms held. The structures, the band edges, any change in a larger supercell and any hydrogen-like estimate are taken from the first calculation, so those aren't checked.", "levels_above_valence_band": {"(+2/0)": {"VASP_eV": 0.27, "dft_eV": 0.28, "difference_as_percent_of_the_gap": 0.8}, "(0/−2)": {"VASP_eV": 1.29, "dft_eV": 1.31, "difference_as_percent_of_the_gap": 1.2}}, "formation_energy_from_the_elements_in_mid_gap": {"VASP_eV": -4.5, "dft_eV": -4.51, "difference_as_percent": -0.2}, "search_by_charge": {"+2": "It found no state more than 0.05 eV lower.", "0": "It found no state more than 0.05 eV lower.", "−2": "It found no state more than 0.05 eV lower."}}}, "HSE06": {"method": {"name": "HSE06 supercell at one k-point, with the atoms relaxed from where r²SCAN+rVV10 left them after a search in PBEsol, and also from where the other hybrid did, and corrected for its size, with r²SCAN+rVV10's changes of energy in a larger supercell of 120 atoms at four k-points", "program": "Our DFT code, after the semilocal runs in VASP 6.6.1, with our own scripts for the search, the relaxations and the size correction", "known_error": "As it's run here, against 18 measured levels of s and p elements on a site (13 in Si or Ge), this method was 0.08 eV off on average, or 9% of the gap (36% at worst), and mostly too high, where guessing mid-gap is 32% off. That passed our mark. The tests of the method as it's run here weren't blind: the calculation, and our rules for which values count, were refined after results on those cases had been seen, though nothing was fitted to them."}, "values": {"host_band_gap_eV": 1.44, "stable_charges": [2, 0, -2], "transition_levels": [{"charges": "+2/0", "above_valence_band_eV": 0.33, "below_conduction_band_eV": 1.11}, {"charges": "0/-2", "above_valence_band_eV": 1.37, "below_conduction_band_eV": 0.07}]}}, "DD-RSH-CAM": {"method": {"name": "DD-RSH-CAM supercell at one k-point, with the atoms relaxed from where r²SCAN+rVV10 left them after a search in PBEsol, and also from where the other hybrid did, and corrected for its size, with r²SCAN+rVV10's changes of energy in a larger supercell of 120 atoms at four k-points", "program": "Our DFT code, after the semilocal runs in VASP 6.6.1, with our own scripts for the search, the relaxations and the size correction", "known_error": "As it's run here, against 16 measured levels of s and p elements on a site (13 in Si or Ge), this method was 0.10 eV off on average, or 10% of the gap (42% at worst), and mostly too high, where guessing mid-gap is 31% off. That passed our mark. It gave no value for 2 more. The tests of the method as it's run here weren't blind: the calculation, and our rules for which values count, were refined after results on those cases had been seen, though nothing was fitted to them."}, "values": {"host_band_gap_eV": 1.37, "stable_charges": [2, 0, -2], "transition_levels": [{"charges": "+2/0", "above_valence_band_eV": 0.3, "below_conduction_band_eV": 1.07}, {"charges": "0/-2", "above_valence_band_eV": 1.32, "below_conduction_band_eV": 0.05}]}}}, "agreement": "The functionals r²SCAN+rVV10, HSE06 and DD-RSH-CAM agree that this defect can turn positive (a donor level) or negative (an acceptor level), and that it is stable at a charge of +2, 0 and −2. A level counts here however deep it is, and needn't dope the crystal. Of the levels that can be compared, (0/−2) differs most: r²SCAN+rVV10, HSE06 and DD-RSH-CAM put it 91%, 95% and 96% of the way up their gaps, and differ by 5% of the gap. These results aren't independent: the hybrids start from r²SCAN+rVV10's structures and spins, or from each other's, and try no other charge, and r²SCAN+rVV10 takes HSE06's band edges.", "formation_energy_from_the_elements_in_mid_gap": {"about": "The guest comes from its element at 0 K, and any atom that it replaces returns to its own, so no compound limits their chemical potentials. The Fermi level is in the middle of HSE06's gap, and each method has its own lowest charge there. The elements have r²SCAN's structures and magnetic orders in each method, but for weak moments and moves worth under 0.05 eV, and any change that r²SCAN found in a larger supercell is added in each. Unless it's noted otherwise, the r²SCAN and rev-vdW-DF2 values are VASP's, shifted by our DFT code's difference from it on single points in r²SCAN. The HSE06 value comes from the same code and supercells as its levels, with no dispersion forces. The rev-vdW-DF2 value comes from single points in VASP on r²SCAN's structures and spins, at each charge within 0.5 eV of the lowest in r²SCAN. HSE06's and rev-vdW-DF2's formation energies haven't been checked against measurements. HSE06's value rests on elemental Y, and a hybrid is poorly suited to a metal with partly filled d bands.", "r²SCAN+rVV10": {"program": "VASP, shifted towards our DFT code", "charge": 0, "energy_eV": -4.51}, "HSE06": {"program": "our DFT code", "charge": 0, "energy_eV": -4.46, "by_charge_with_fermi_level_at_valence_band_top_eV": {"+2": -5.13, "0": -4.46, "−2": -1.73}}, "rev-vdW-DF2": {"program": "VASP, shifted towards our DFT code", "charge": 0, "energy_eV": -3.96}, "agreement": {"on_the_sign": "they agree", "spread_eV": 0.55, "spread_as_percent_of_the_mean_size": 13}}, "explaining_quantities": {"about": "These are for the first supercell, and the charges that came out stable, except those whose energy is only an estimate. Each functional relaxes from the last one's structure, and stops once it's predicted to gain under 8 meV more (16 in r²SCAN, after its first step), so distances may be a few hundredths of an Å off its own minimum, or still the last one's. One k-point can split bonds that should be equal, by as much as 6% for a soft centre in a narrow gap, and so a splitting of that size doesn't show a real distortion. A guest's move off its site may be false too. Orbitals are Kohn–Sham ones at the supercell's one k-point, which misses the band edges, and count from that functional's own valence-band top with no correction for the cell's charge, so they aren't transition levels. The nearest atoms needn't all be bonded.", "host_band_edges_on_r²SCAN+rVV10's_structure_with_the_mean_potentials_aligned": {"r²SCAN+rVV10": {"valence_band_top_eV": 0.0, "conduction_band_bottom_eV": 1.09}, "HSE06": {"valence_band_top_eV": -0.21, "conduction_band_bottom_eV": 1.21}}, "host_static_permittivity_in_r²SCAN_principal_values": [12.8, 101.4, 108.6], "r²SCAN+rVV10": {"moments_and_shares": "within VASP's atomic spheres", "nearest_atoms_of_the_replaced_atom_Å": {"Se": [2.67, 2.68, 2.69, 3.2, 3.22, 3.25]}, "by_charge": {"+2": {"nearest_atoms_Å": {"Se": [2.86, 2.89, 2.9, 2.93, 2.96, 3.0, 3.06]}, "guest_off_its_site_Å": 0.71, "largest_move_of_a_host_atom_Å": 0.82, "the_cell's_moment_μB": 0, "highest_filled_orbital": {"eV": -0.11, "percent_on_the_guest": 0}, "lowest_empty_orbital": {"eV": 1.14, "percent_on_the_guest": 1}}, "0": {"nearest_atoms_Å": {"Se": [2.88, 2.89, 2.9, 2.95, 2.96, 2.98, 3.37]}, "guest_off_its_site_Å": 0.39, "largest_move_of_a_host_atom_Å": 0.17, "the_cell's_moment_μB": 0, "highest_filled_orbital": {"eV": -0.07, "percent_on_the_guest": 1}, "lowest_empty_orbital": {"eV": 1.38, "percent_on_the_guest": 2}}, "-2": {"nearest_atoms_Å": {"Se": [2.85, 2.85, 2.87, 2.88, 2.91, 2.93, 3.47]}, "guest_off_its_site_Å": 0.41, "largest_move_of_a_host_atom_Å": 0.82, "the_cell's_moment_μB": 0, "highest_filled_orbital": {"eV": 0.46, "percent_on_the_guest": 1}, "lowest_empty_orbital": {"eV": 1.38, "percent_on_the_guest": 1}}}}, "HSE06": {"moments_and_shares": "Hirshfeld's and Voronoi's, in our DFT code", "nearest_atoms_of_the_replaced_atom_Å": {"Se": [2.64, 2.66, 2.67, 3.21, 3.25, 3.26]}, "by_charge": {"+2": {"nearest_atoms_Å": {"Se": [2.86, 2.88, 2.89, 2.94, 2.94, 2.99, 3.07]}, "guest_off_its_site_Å": 0.72, "largest_move_of_a_host_atom_Å": 0.86, "the_cell's_moment_μB": 0, "highest_filled_orbital": {"eV": -0.1, "percent_on_the_guest": 0}, "lowest_empty_orbital": {"eV": 1.61, "percent_on_the_guest": 1}}, "0": {"nearest_atoms_Å": {"Se": [2.87, 2.87, 2.89, 2.95, 2.95, 3.0, 3.42]}, "guest_off_its_site_Å": 0.4, "largest_move_of_a_host_atom_Å": 0.18, "the_cell's_moment_μB": 0, "highest_filled_orbital": {"eV": -0.07, "percent_on_the_guest": 0}, "lowest_empty_orbital": {"eV": 1.8, "percent_on_the_guest": 0}}, "-2": {"nearest_atoms_Å": {"Se": [2.83, 2.83, 2.84, 2.89, 2.92, 2.94, 3.46]}, "guest_off_its_site_Å": 0.45, "largest_move_of_a_host_atom_Å": 1.07, "the_cell's_moment_μB": 0, "highest_filled_orbital": {"eV": 0.32, "percent_on_the_guest": 0}, "lowest_empty_orbital": {"eV": 1.77, "percent_on_the_guest": 0}}}}, "DD-RSH-CAM": {"moments_and_shares": "Hirshfeld's and Voronoi's, in our DFT code", "nearest_atoms_of_the_replaced_atom_Å": {"Se": [2.66, 2.67, 2.68, 3.2, 3.25, 3.25]}, "by_charge": {"+2": {"nearest_atoms_Å": {"Se": [2.85, 2.88, 2.89, 2.94, 2.94, 2.98, 3.06]}, "guest_off_its_site_Å": 0.71, "largest_move_of_a_host_atom_Å": 0.86, "the_cell's_moment_μB": 0, "highest_filled_orbital": {"eV": -0.11, "percent_on_the_guest": 0}, "lowest_empty_orbital": {"eV": 1.52, "percent_on_the_guest": 1}}, "0": {"nearest_atoms_Å": {"Se": [2.87, 2.87, 2.88, 2.94, 2.95, 2.98, 3.4]}, "guest_off_its_site_Å": 0.39, "largest_move_of_a_host_atom_Å": 0.17, "the_cell's_moment_μB": 0, "highest_filled_orbital": {"eV": -0.08, "percent_on_the_guest": 0}, "lowest_empty_orbital": {"eV": 1.72, "percent_on_the_guest": 0}}, "-2": {"nearest_atoms_Å": {"Se": [2.83, 2.83, 2.85, 2.88, 2.91, 2.93, 3.5]}, "guest_off_its_site_Å": 0.4, "largest_move_of_a_host_atom_Å": 0.85, "the_cell's_moment_μB": 0, "highest_filled_orbital": {"eV": 0.49, "percent_on_the_guest": 0}, "lowest_empty_orbital": {"eV": 1.7, "percent_on_the_guest": 0}}}}}, "structure": {"host": {"relaxed_in": "r²SCAN+rVV10", "relaxed_by": "our DFT code", "cell": {"a": 12.011, "b": 3.989, "c": 11.609}, "sites": [["Sb", "4c", 0.0304, 0.25, 0.171], ["Sb", "4c", 0.3552, 0.25, 0.9615], ["Se", "4c", 0.0531, 0.25, 0.6286], ["Se", "4c", 0.2104, 0.25, 0.3061], ["Se", "4c", 0.3721, 0.25, 0.5542]], "starting_structure": "a measured one from the Crystallography Open Database"}, "defect_in_r²SCAN+rVV10": {"supercell_vectors_Å": [[0.0, 0.0, -11.609], [0.0, -11.966, 0.0], [-12.011, 0.0, 0.0]], "the_16_nearest_atoms_from_the_guest_by_charge_Å": {"+2": [["Se", 1.9, -1.88, -1.02], ["Se", -0.38, 1.87, 2.17], ["Se", 1.68, 1.93, -1.36], ["Se", -1.14, -0.1, -2.7], ["Se", 2.75, -0.65, 0.85], ["Se", -0.37, -2.06, 2.15], ["Se", -3.05, -0.09, 0.11], ["Sb", 0.56, 3.94, -0.13], ["Sb", 0.58, -4.13, 0.11], ["Sb", 0.12, 1.94, -3.84], ["Sb", 2.04, -2.12, 3.17], ["Sb", 1.95, 2.05, 3.3], ["Sb", -1.49, -0.02, 4.3], ["Sb", -3.95, 1.93, -1.73], ["Sb", 0.1, -2.04, -4.29], ["Sb", -3.9, -2.11, -1.75]], "0": [["Se", 1.48, 2.03, -1.4], ["Se", 2.53, 0.0, 1.39], ["Se", 1.47, -2.06, -1.42], ["Se", -0.61, -1.93, 2.15], ["Se", -0.6, 1.97, 2.14], ["Se", -1.45, 0.03, -2.61], ["Se", -3.36, 0.02, 0.17], ["Sb", 0.37, 4.03, -0.14], ["Sb", 0.37, -4.03, -0.17], ["Sb", 1.81, 1.93, 3.15], ["Sb", 1.8, -1.95, 3.15], ["Sb", -0.23, -1.97, -4.01], ["Sb", -0.24, 2.06, -3.99], ["Sb", -1.7, 0.04, 4.27], ["Sb", -4.22, -1.98, -1.65], ["Se", 2.52, -4.02, 1.45]], "-2": [["Se", 2.55, 0.01, 1.26], ["Se", -0.62, -1.97, 1.96], ["Se", -0.61, 2.02, 1.94], ["Se", 1.51, 1.99, -1.45], ["Se", 1.51, -1.98, -1.5], ["Se", -1.59, 0.0, -2.46], ["Se", -3.47, 0.05, 0.11], ["Sb", 1.78, -1.95, 3.02], ["Sb", 1.78, 2.0, 3.01], ["Sb", 0.29, -4.02, -0.27], ["Sb", 0.16, 1.55, -3.76], ["Sb", 0.27, 4.09, -0.24], ["Sb", 0.14, -1.54, -3.88], ["Sb", -1.8, 0.07, 4.24], ["Se", 2.51, -4.01, 1.26], ["Se", 0.74, 0.04, 4.85]]}}}, "notes": {"on all the methods": ["Charges from +2 to −2 were calculated, in a supercell of 60 atoms whose images lie 11.6 Å apart. There, at one mean-value k-point, away from Γ, VASP relaxed 91 defect structures with PBEsol, and then, with r²SCAN+rVV10, the best at each charge that the defect held. A relaxation stops, often at its first step in the second functional, once it is predicted to gain under 4 meV more in the first or 8 meV in the second (16 after its first step), and that gain is counted. One that runs out of steps may have up to 50 meV left. The size correction (after Kumagai and Oba) uses a static permittivity of 13 to 109 by axis. Of the structures in PBEsol, 28 began from random distortions on the reported site, at charges of +2, +1, 0, −1 and −2. Where PBEsol left other forms near the best there, the lowest few were relaxed in r²SCAN+rVV10 too. Last, three in PBEsol began from the best structure of a nearby charge. That stage found no clearly lower state that is counted. Each of two sites of Sb had its own search through the charges. The numbers here are for the site Sb1, on which the defect costs least in r²SCAN+rVV10, to within 0.1 eV, in mid-gap.", "The levels on the other site are only for information, and are from r²SCAN+rVV10's energies in the first supercell, counted from HSE06's valence-band top. On Sb2 it costs 0.10 eV more in mid-gap, and has (+2/0) at 0.26 eV.", "An electron that might trap itself beside it wasn't sought.", "This Y has its usual valence at a charge of 0, so at −2 the last electrons may be trapped on the host's atoms beside it.", "This Y has no valence electron left to give once the defect's charge is 0, so at +2 the further holes are on the host's atoms.", "Only the nearest neighbours are listed, so longer bonds may be left out.", "An element's sites are numbered in the order in which the structure lists them.", "Every value leaves out spin–orbit coupling, which in r²SCAN+rVV10 narrows the host's gap by 0.09 eV (8%).", "The host was relaxed with its symmetry kept. On a coarser k-mesh that both codes took, VASP's gap with the supercell's PAW files differs from our DFT code's in HSE06 by −0.030 eV (−2.1%), and in DD-RSH-CAM by −0.054 eV (−4.0%). The conduction-band bottom is set by our DFT code's gap, so depths below it from VASP's cells would change by as much against VASP's own.", "DD-RSH-CAM's share of exact exchange comes from the electronic permittivity in r²SCAN, and wasn't made self-consistent. Fitted to the screening in the random-phase approximation on r²SCAN's bands, its inverse range is 1.19 Å⁻¹.", "The search can still miss a lower structure. In 91 settled defects of a random sample, twelve further random starting structures at each charge that they held lowered the least energy at some Fermi level by over 0.1 eV in 11, in r²SCAN's first supercell. The median of those falls was 0.4 eV (17% of the gap), and the largest 1.9 eV. Counting unstable charges too, 27 of 424 states fell by over 0.1 eV. This record's values include no such further random structures.", "To scale any error here, 0.1 eV is 7.1% of this crystal's gap in HSE06. The tests and other runs of ours that the methods' notes cite mostly used earlier builds of the programs."], "on r²SCAN+rVV10": ["Aligned by the mean electrostatic potential, HSE06's valence-band top lies 0.21 eV below r²SCAN+rVV10's, and its conduction-band bottom 0.12 eV above r²SCAN+rVV10's, whose gap is 1.09 eV with the supercell's settings. Unless it is said below, a deep level stays put while those edges move, so its depth changes by that edge's shift.", "With r²SCAN+rVV10, VASP also relaxed the states that are stable or nearly so in a larger supercell, of 120 atoms whose images lie 16.7 Å apart, and corrected them likewise. That changed their energies by +0.05 eV at +2, −0.04 eV at +1, −0.03 eV at 0, −0.05 eV at −1 and −0.04 eV at −2. In that cell they and the perfect crystal were last relaxed with four k-points in place of one, which by itself changed their energies by up to 0.02 eV, except that a state with a trapped or a widely spread carrier kept one, and takes that change from a state without it. The results include those changes, while the structures and the relaxation that follows a capture are the first cell's. Any other charge takes the change of the nearest one that was repeated. Counting from the valence-band top, the first cell alone gave (+2/0) at 0.31 eV; (0/−2) at 1.30 eV.", "The level (+2/0) takes more than one electron at once (negative U), and there the charge +1 lies 0.29 eV higher. The level (0/−2) takes more than one electron at once (negative U), and there the charge −1 lies 0.31 eV higher.", "At a charge of 0, it has 7 Se at 2.88 to 3.37 Å, where Sb had 6 Se at 2.67 to 3.23 Å, and lies 0.4 Å off the site. At a charge of +2, it has 7 Se at 2.86 to 3.06 Å, where Sb had 6 Se at 2.67 to 3.23 Å, and lies 0.7 Å off the site, and one Se atom has moved 0.8 Å off its site, and two Se have formed a bond of 2.39 Å. At a charge of −2, it has 7 Se at 2.85 to 3.47 Å, where Sb had 6 Se at 2.67 to 3.23 Å, and lies 0.4 Å off the site, and 2 Sb atoms have moved 0.7 to 0.8 Å towards the defect's site.", "The following capture's numbers are only for information, and aren't settled, since a carrier has a wide orbital, which so small a cell confines. At a charge of +2 the defect can capture an electron from the conduction-band bottom, which frees 0.85 eV. The atoms then move, by 11.7 amu^½ Å in mass-weighted distance. Any error in HSE06's gap passes into these energies. This capture is at the level (+2/+1), 0.56 eV above the valence-band top and 0.85 eV below the conduction-band bottom. That isn't among the levels above, since the state at a charge of +1 misses being stable by 0.29 eV where it comes nearest. In that state, with one unpaired electron and 47% of the atoms' spin on seven Se, it has 7 Se at 2.89 to 3.25 Å, where Sb had 6 Se at 2.67 to 3.23 Å, and lies 0.5 Å off the site.", "That near the valence-band top, and at so high a charge, (+2/0) may not lie in the gap at all, given the error of the correction for the cell's size. That near the conduction-band bottom, and at so high a charge, (0/−2) may not lie in the gap at all, given the error of the correction for the cell's size.", "With the Fermi level less than 0.14 eV above the valence-band top its energy is below zero, so it would form until it had pushed the Fermi level back.", "By this method, the last two electrons at a charge of −2 leave the spin as it was, and this Y's bonds about as long. So they may be a pair that the perfect crystal would trap too, which wasn't calculated, and that charge may not be the defect's own. Where Y has a partly filled d shell, its levels are less sure, since r²SCAN misplaces such a shell.", "The chemical potentials rest on energies at 0 K in r²SCAN+rVV10, by our DFT code, of the elements, the host and any competing phases, each relaxed within its symmetry and searched for lower magnetic states in small cells. Those phases were picked from lists of known and predicted crystals by earlier calculations and learned potentials' estimates, so one may have been missed. Unmeasured cells that seem to be only the host with a little of the guest weren't counted.", "The formation energy depends only on the difference between the two chemical potentials, and other pairs may give the same."], "on HSE06": ["Our DFT code then relaxed the perfect cell and six of the defect's structures in HSE06, on the same lattice but without dispersion forces. The perfect cell's atoms moved by up to 0.03 Å, which gained 0.14 eV, and the defect's structures were given the same moves beforehand. The valence-band top and the gap of 1.44 eV are HSE06's by our DFT code for the crystal's own cell, whose atoms were relaxed likewise, but on a k-mesh and with its symmetry kept. That widened the gap by 0.03 eV.", "At each structure's end our DFT code searched for a lower electronic state, with the net spin free. The atoms were held in that search, so it can miss a state that is lower only once they have moved. For the states that count it found none more than 0.03 eV lower.", "At a charge of −2 the defect was also relaxed from the structure and spin that it has in DD-RSH-CAM, which gave no clearly lower state that it holds tightly.", "With r²SCAN+rVV10, VASP also relaxed the states that are stable or nearly so in a larger supercell, of 120 atoms whose images lie 16.7 Å apart, and corrected them likewise. That changed their energies by +0.05 eV at +2, −0.04 eV at +1, −0.03 eV at 0, −0.05 eV at −1 and −0.04 eV at −2. In that cell they and the perfect crystal were last relaxed with four k-points in place of one, which by itself changed their energies by up to 0.02 eV, except that a state with a trapped or a widely spread carrier kept one, and takes that change from a state without it. HSE06 wasn't run in that cell, and its energies at those charges are given the same changes. Any other charge takes the change of the nearest one that was repeated.", "As the Fermi level rises through the gap, the defect's charge goes from +2 to 0, then −2. (+2/0) lies 0.33 eV above the valence-band top and 1.11 eV below the conduction-band bottom. It takes more than one electron at once (negative U), and there the charge +1 lies 0.27 eV higher. (0/−2) lies 1.37 eV above the valence-band top and 0.07 eV below the conduction-band bottom. It takes more than one electron at once (negative U), and there the charge −1 lies 0.27 eV higher.", "Counting from the valence-band top, the study from r²SCAN+rVV10's energies, in HSE06's gap of 1.41 eV on r²SCAN's structure, has (+2/0) at 0.27 eV; (0/−2) at 1.29 eV.", "At a charge of 0, it has 7 Se at 2.87 to 3.42 Å, where Sb had 3 Se at 2.64 to 2.67 Å, and lies 0.4 Å off the site. At a charge of +2, it has 7 Se at 2.86 to 3.07 Å, where Sb had 3 Se at 2.64 to 2.67 Å, and lies 0.7 Å off the site, and one Se atom has moved 0.9 Å off its site, and two Se have formed a bond of 2.37 Å. At a charge of −2, it has 6 Se at 2.83 to 2.94 Å, where Sb had 3 Se at 2.64 to 2.67 Å, and lies 0.4 Å off the site, and 2 Sb atoms have moved 0.9 to 1.1 Å towards the defect's site.", "The defect's own relaxation in HSE06 gained 0.02 eV at +2, 0.01 eV at +1, 0.01 eV at 0, 0.05 eV at −1 and 0.11 eV at −2.", "The following capture's numbers are only for information, and aren't settled, since one of its two states isn't counted as stable. At a charge of +2 the defect can capture an electron from the conduction-band bottom, which frees 0.84 eV. The atoms then move, by 12.0 amu^½ Å in mass-weighted distance, and give 0.90 eV to phonons, which is more than that, so it gives off no light. Of that relaxation, 0.08 eV is the correction for the cell's size, mostly for the ions' polarisation beyond it. The motion and its forces are only those within the cell. By the forces that set off that motion, the phonons' mean energy is 9 meV, and so the Huang–Rhys factor is 97. The two states' parabolas cross 0.00 eV up, which is the classical barrier to capture without light. Any error in HSE06's gap passes into these energies. This capture is at the level (+2/+1), 0.61 eV above the valence-band top and 0.84 eV below the conduction-band bottom. That isn't among the levels above, since the state at a charge of +1 misses being stable by 0.27 eV where it comes nearest. In that state, with one unpaired electron, it has 7 Se at 2.88 to 3.29 Å, where Sb had 3 Se at 2.64 to 2.67 Å, and lies 0.5 Å off the site.", "That near the conduction-band bottom, and at so high a charge, (0/−2) may not lie in the gap at all, given the error of the correction for the cell's size.", "In the study in r²SCAN, the last two electrons at a charge of −2 leave the spin as it was, and this Y's bonds about as long. So they may be a pair that the perfect crystal would trap too, which wasn't calculated, and that charge may not be the defect's own."], "on DD-RSH-CAM": ["Our DFT code then relaxed the perfect cell and six of the defect's structures in DD-RSH-CAM, on the same lattice but without dispersion forces. The perfect cell's atoms moved by up to 0.03 Å, which gained 0.07 eV, and the defect's structures were given the same moves beforehand. The valence-band top and the gap of 1.37 eV are DD-RSH-CAM's by our DFT code for the crystal's own cell, whose atoms were relaxed likewise, but on a k-mesh and with its symmetry kept. That widened the gap by 0.02 eV. DD-RSH-CAM's share of exact exchange falls from 100% at short range to 7% at long range, which is the inverse of the crystal's electronic permittivity, and is half way between at 0.4 Å.", "At each structure's end our DFT code searched for a lower electronic state, with the net spin free. The atoms were held in that search, so it can miss a state that is lower only once they have moved. For the states that count it found none more than 0.03 eV lower.", "At a charge of −2 the defect was also relaxed from the structure and spin that it has in HSE06, which gave no clearly lower state that it holds tightly.", "With r²SCAN+rVV10, VASP also relaxed the states that are stable or nearly so in a larger supercell, of 120 atoms whose images lie 16.7 Å apart, and corrected them likewise. That changed their energies by +0.05 eV at +2, −0.04 eV at +1, −0.03 eV at 0, −0.05 eV at −1 and −0.04 eV at −2. In that cell they and the perfect crystal were last relaxed with four k-points in place of one, which by itself changed their energies by up to 0.02 eV, except that a state with a trapped or a widely spread carrier kept one, and takes that change from a state without it. DD-RSH-CAM wasn't run in that cell, and its energies at those charges are given the same changes. Any other charge takes the change of the nearest one that was repeated.", "As the Fermi level rises through the gap, the defect's charge goes from +2 to 0, then −2. (+2/0) lies 0.30 eV above the valence-band top and 1.07 eV below the conduction-band bottom. It takes more than one electron at once (negative U), and there the charge +1 lies 0.22 eV higher. (0/−2) lies 1.32 eV above the valence-band top and 0.05 eV below the conduction-band bottom. It takes more than one electron at once (negative U), and there the charge −1 lies 0.21 eV higher.", "Counting from the valence-band top, the study from r²SCAN+rVV10's energies, in HSE06's gap of 1.4 eV, has (+2/0) at 0.27 eV; (0/−2) at 1.29 eV. That puts (+2/0) 1.14 eV and (0/−2) 0.12 eV below HSE06's conduction-band bottom.", "At a charge of 0, it has 7 Se at 2.87 to 3.40 Å, where Sb had 5 Se at 2.65 to 3.23 Å, and lies 0.4 Å off the site. At a charge of +2, it has 7 Se at 2.85 to 3.06 Å, where Sb had 5 Se at 2.65 to 3.23 Å, and lies 0.7 Å off the site, and one Se atom has moved 0.9 Å off its site, and two Se have formed a bond of 2.37 Å. At a charge of −2, it has 6 Se at 2.83 to 2.93 Å, where Sb had 5 Se at 2.65 to 3.23 Å, and lies 0.4 Å off the site, and 2 Sb atoms have moved 0.7 to 0.9 Å towards the defect's site.", "The defect's own relaxation in DD-RSH-CAM gained 0.02 eV at +2, 0.01 eV at +1, 0.01 eV at 0, 0.02 eV at −1 and 0.03 eV at −2.", "The following capture's numbers are only for information, and aren't settled, since one of its two states isn't counted as stable. At a charge of +2 the defect can capture an electron from the conduction-band bottom, which frees 0.86 eV. The atoms then move, by 12.0 amu^½ Å in mass-weighted distance, and give 0.88 eV to phonons, which is more than that, so it gives off no light. Of that relaxation, 0.08 eV is the correction for the cell's size, mostly for the ions' polarisation beyond it. The motion and its forces are only those within the cell. By the forces that set off that motion, the phonons' mean energy is 9 meV, and so the Huang–Rhys factor is 102. The two states' parabolas cross 0.00 eV up, which is the classical barrier to capture without light. Any error in DD-RSH-CAM's gap passes into these energies. This capture is at the level (+2/+1), 0.52 eV above the valence-band top and 0.86 eV below the conduction-band bottom. That isn't among the levels above, since the state at a charge of +1 misses being stable by 0.22 eV where it comes nearest. In that state, with one unpaired electron, it has 7 Se at 2.88 to 3.28 Å, where Sb had 5 Se at 2.65 to 3.23 Å, and lies 0.5 Å off the site.", "That near the valence-band top, and at so high a charge, (+2/0) may not lie in the gap at all, given the error of the correction for the cell's size. That near the conduction-band bottom, and at so high a charge, (0/−2) may not lie in the gap at all, given the error of the correction for the cell's size.", "In the study in r²SCAN, the last two electrons at a charge of −2 leave the spin as it was, and this Y's bonds about as long. So they may be a pair that the perfect crystal would trap too, which wasn't calculated, and that charge may not be the defect's own."]}, "run_times": ["HSE06 single point, with a search for lower states, in our DFT code, 2 runs (60 atoms): 307 to 531 s each on 8 vCPUs (AMD EPYC, Intel Xeon).", "HSE06 relaxation, with a search for lower states, in our DFT code, 8 runs (60 atoms): 359 to 1,619 s each on 8 vCPUs (AMD EPYC, Intel Xeon).", "HSE06 band edges of the host in our DFT code (20 atoms): 21 s on 16 vCPUs (AMD EPYC).", "HSE06 relaxation of the host's own cell in our DFT code (20 atoms): 90 s on 8 vCPUs (AMD EPYC).", "HSE06 band edges of the host in our DFT code (20 atoms): 42 s on 8 vCPUs (Intel Xeon).", "DD-RSH-CAM single point, with a search for lower states, in our DFT code, 2 runs (60 atoms): 296 to 608 s each on 8 vCPUs (AMD EPYC).", "DD-RSH-CAM relaxation, with a search for lower states, in our DFT code, 7 runs (60 atoms): 521 to 1,985 s each on 8 vCPUs (Intel Xeon).", "DD-RSH-CAM band edges of the host in our DFT code (20 atoms): 33 s on 16 vCPUs (AMD EPYC).", "DD-RSH-CAM relaxation of the host's own cell in our DFT code (20 atoms): 147 s on 8 vCPUs (AMD EPYC).", "DD-RSH-CAM band edges of the host in our DFT code (20 atoms): 92 s on 8 vCPUs (AMD EPYC).", "HSE06 single point of a reference in our DFT code, 2 runs (2 atoms): 18 to 20 s each on 8 vCPUs (AMD EPYC).", "r²SCAN+rVV10 single point, with a search for lower states, in our DFT code, 4 runs (60 atoms): 122 to 404 s each on 8 vCPUs (AMD EPYC, Intel Xeon).", "r²SCAN+rVV10 single point of a reference in our DFT code, 2 runs (2 atoms): 9 to 10 s each on 8 vCPUs (AMD EPYC)."]}